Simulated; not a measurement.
{"material": "amorphous P₀.₉Nb₀.₁O₂.₅ on monolayer MoSe₂", "family": "amorphous insulators on monolayer channels", "design": {"channel": "MoSe2", "host": "P", "guest": "Nb", "share": 0.1, "nitrogen": 0}, "what": "one periodic stack of amorphous P₀.₉Nb₀.₁O₂.₅ and monolayer MoSe₂, with two interfaces", "formula": "Mo12Nb4H8O99P34Se24", "method": "A stack is periodic, with one perfect trigonal prismatic sheet of 12 formula units between the two faces of a film of the insulator. The film was melted and quenched alone by the learned potential PET-MAD, with every mass set to 25 u, and four hydrogens on each face, which extra anions balance (two H₂O in an oxide). Restraints kept it within 21 Å, the anions apart, and each hydrogen on an anion near its face. That potential, with D3's dispersion, laid the sheet on the film and set the stack's height. Then r²SCAN+rVV10 relaxed its atoms for up to about eight steps at Γ, and r²SCAN at one other k-point lined up the sheet and the film's middle by the potentials at their atoms. The insulator's edges are medians over 6 cells of the glass alone, which PET-MAD quenched and r²SCAN relaxed. They are from PBE0 with 1/ε∞ of exact exchange, in one snapshot of PET-MAD's zero-point and 300 K vibrations. The sheet is cut from the 2H crystal, as r²SCAN+rVV10 relaxes that. Its edges are the free sheet's in HSE06, each moved as spin–orbit coupling moves r²SCAN's. The code is our DFT code, but for the crystal, the spin–orbit shifts and the glass's ε∞, which are VASP's.", "check_against_measurements": {"summary": "This method failed its check, against 20 barriers for holes by photoemission on MoS₂ and WS₂ of one or more layers. A change of insulator was 1.31 eV off (root mean square), where 0.5 was allowed and predicting no change gives 1.28. The values were 1.0 eV off, and the worst, one each of TiO₂ and ZnO, 2.5 eV. Three changes of channel on silica were 0.95 eV off, against 0.57. Six conduction edges by internal photoemission were from 0.4 eV too low to 1.4 eV too high. These figures are from before hydrogen was tethered to the anions in the melt. The channel's gap, which the barrier for electrons subtracts, is unchecked, as are the density, the permittivity and the bonds.", "properties": {}}, "caveats": ["The barriers rest on the dipoles of the film's faces, which the potential and the assumed amount of hydrogen set, and the standard errors leave that out. The potential feels no long-range field, and nothing keeps a film unpolarised. So a stack's barriers are for the film's middle, between faces whose own can differ by 2 eV. An insulator that is grown on a sheet may meet it quite differently, and its screening of the sheet's gap isn't included.", "A stack has a gap if r²SCAN gives it over 0.3 eV at its one k-point. The others are averaged in, and the mean is unsound if they are the majority.", "By our own rule, a cell is partly crystallised if its cations' strongest Bragg peak is over half a perfect crystal's. Glassy ones have 0.15 to 0.4 of it, and some lie between.", "The hybrid's gaps of these glasses can miss those of real films by about 2 eV either way. Silica's is 9.9 eV against a measured 8.9 (Afanas'ev and Stesmans, 2000).", "The quick quench leaves defects in some films, such as molecules of water, or silicon with under four anions."], "this_stack": {"electron_barrier_ev": null, "hole_barrier_ev": null, "r2scan_gap_at_one_k_point_ev": 0.08}, "mean_of_all_stacks": {"electron_barrier_ev": null, "hole_barrier_ev": null, "percent_with_a_gap": 6.25}, "partly_crystallised": false, "strongest_bragg_peak_of_the_cations": 0.169, "closest_pair_across_without_hydrogen": {"atoms": "Se–O", "angstrom": 3.05}, "hydrogens_on_no_anion": 0, "oxygens_with_two_or_more_hydrogens": 0, "quench_ps": 15.3, "structure_from_learned_potential": {"lattice_angstrom": [[11.46, 0.0, 0.0], [-5.73, 9.924, 0.0], [0.0, 0.0, 29.104]], "sites_fractional": [["Mo", 0.1663, 0.6828, 0.0507], ["Se", 0.8323, 0.3505, 0.9947], ["Se", 0.8331, 0.3499, 0.1074], ["Mo", 0.3321, 0.015, 0.0502], ["Se", 0.9992, 0.6832, 0.9939], ["Se", 0.9997, 0.6824, 0.1079], ["Mo", 0.1664, 0.1827, 0.0509], ["Se", 0.8344, 0.8505, 0.995], ["Se", 0.8321, 0.8485, 0.1082], ["Mo", 0.3326, 0.5161, 0.0504], ["Se", 0.9986, 0.182, 0.9943], ["Se", 0.0001, 0.1836, 0.108], ["Mo", 0.4988, 0.8488, 0.0509], ["Se", 0.1658, 0.5159, 0.9936], ["Se", 0.1668, 0.5169, 0.1076], ["Mo", 0.499, 0.3499, 0.0499], ["Se", 0.1652, 0.0156, 0.9938], ["Se", 0.1669, 0.0162, 0.1077], ["Mo", 0.6658, 0.6828, 0.0506], ["Se", 0.3317, 0.3489, 0.9934], ["Se", 0.3334, 0.3502, 0.1072], ["Mo", 0.8322, 0.0157, 0.0515], ["Se", 0.4993, 0.6829, 0.9937], ["Se", 0.4988, 0.6823, 0.1075], ["Mo", 0.6655, 0.1824, 0.0508], ["Se", 0.3332, 0.8485, 0.9935], ["Se", 0.3322, 0.8494, 0.1075], ["Mo", 0.8328, 0.5171, 0.0509], ["Se", 0.4997, 0.1827, 0.9934], ["Se", 0.4973, 0.1826, 0.1062], ["Mo", 1.0, 0.8492, 0.0514], ["Se", 0.6668, 0.5172, 0.9932], ["Se", 0.665, 0.516, 0.1069], ["Mo", 0.0, 0.3502, 0.0509], ["Se", 0.6661, 0.0153, 0.9944], ["Se", 0.6645, 0.016, 0.1081], ["O", 0.048, 0.7096, 0.4586], ["O", 0.4629, 0.1729, 0.7116], ["O", 0.2554, 0.7347, 0.2487], ["P", 0.9307, 0.6383, 0.7829], ["P", 0.3309, 0.0827, 0.2273], ["O", 0.6038, 0.1212, 0.8982], ["O", 0.6725, 0.6284, 0.7563], ["O", 0.3649, 0.3092, 0.6854], ["O", 0.5922, 0.0932, 0.586], ["P", 0.6685, 0.8689, 0.8652], ["O", 0.235, 0.432, 0.398], ["O", 0.1637, 0.6665, 0.6991], ["O", 0.536, 0.2947, 0.6334], ["P", 0.938, 0.7574, 0.4459], ["P", 0.3393, 0.1532, 0.5138], ["O", 0.7907, 0.4347, 0.5027], ["P", 0.4839, 0.0216, 0.5469], ["O", 0.4972, 0.5816, 0.8143], ["O", 0.183, 0.9519, 0.2304], ["P", 0.316, 0.0098, 0.3215], ["P", 0.658, 0.0268, 0.6188], ["O", 0.8468, 0.4139, 0.3294], ["O", 0.9726, 0.7794, 0.7868], ["O", 0.0405, 0.4448, 0.3741], ["P", 0.1153, 0.3107, 0.5827], ["O", 0.4226, 0.0417, 0.2053], ["O", 0.3366, 0.8937, 0.4224], ["O", 0.8481, 0.4716, 0.4176], ["O", 0.0788, 0.5579, 0.3005], ["O", 0.3819, 0.2918, 0.5355], ["O", 0.3955, 0.0948, 0.5505], ["O", 0.8061, 0.9907, 0.515], ["P", 0.4985, 0.295, 0.6808], ["O", 0.8369, 0.5579, 0.7406], ["O", 0.3623, 0.5282, 0.661], ["P", 0.3597, 0.4271, 0.4192], ["O", 0.7237, 0.1864, 0.8264], ["O", 0.6094, 0.4139, 0.7128], ["O", 0.6702, 0.3388, 0.2724], ["P", 0.1041, 0.6467, 0.2572], ["O", 0.4879, 0.7358, 0.3646], ["O", 0.8331, 0.2243, 0.5315], ["O", 0.2513, 0.3978, 0.8069], ["O", 0.5718, 0.8696, 0.6042], ["P", 0.7197, 0.5684, 0.7146], ["O", 0.5541, 0.4019, 0.2108], ["P", 0.0644, 0.9225, 0.5292], ["O", 0.9556, 0.9044, 0.264], ["O", 0.4877, 0.5449, 0.5264], ["O", 0.0467, 0.3954, 0.5833], ["P", 0.3422, 0.4302, 0.6958], ["O", 0.6048, 0.1591, 0.4157], ["P", 0.3645, 0.4189, 0.521], ["O", 0.3079, 0.3757, 0.47], ["O", 0.4193, 0.2219, 0.8806], ["O", 0.0413, 0.7389, 0.2719], ["O", 0.2335, 0.3898, 0.5456], ["P", 0.5356, 0.63, 0.7621], ["O", 0.5305, 0.0177, 0.5012], ["P", 0.7641, 0.4751, 0.4552], ["O", 0.5227, 0.7409, 0.7447], ["O", 0.7991, 0.0731, 0.5974], ["O", 0.085, 0.4437, 0.4616], ["O", 0.7089, 0.7985, 0.9028], ["O", 0.1605, 0.2767, 0.6245], ["O", 0.1811, 0.0736, 0.5174], ["O", 0.3557, 0.6522, 0.5773], ["O", 0.0174, 0.3397, 0.7771], ["O", 0.2667, 0.9148, 0.6882], ["O", 0.864, 0.2586, 0.9004], ["O", 0.7587, 0.0247, 0.8825], ["O", 0.4545, 0.7581, 0.4493], ["O", 0.1562, 0.9556, 0.3163], ["Nb", 0.5463, 0.2122, 0.8499], ["O", 0.2367, 0.5702, 0.7615], ["P", 0.7176, 0.4289, 0.319], ["O", 0.6123, 0.3981, 0.4463], ["O", 0.8042, 0.6339, 0.4636], ["O", 0.158, 0.8547, 0.5256], ["O", 0.7968, 0.4956, 0.2043], ["O", 0.1988, 0.3596, 0.7221], ["P", 0.7268, 0.4877, 0.8527], ["O", 0.3776, 0.3255, 0.3947], ["P", 0.1902, 0.6745, 0.7515], ["O", 0.2162, 0.0482, 0.7624], ["O", 0.7173, 0.6023, 0.8705], ["O", 0.3606, 0.0928, 0.3644], ["O", 0.015, 0.1775, 0.5538], ["O", 0.5251, 0.8437, 0.8786], ["P", 0.4128, 0.782, 0.5988], ["P", 0.1597, 0.4065, 0.7676], ["O", 0.4362, 0.4875, 0.7397], ["O", 0.345, 0.8999, 0.314], ["P", 0.2226, 0.7878, 0.6605], ["O", 0.9554, 0.8044, 0.3992], ["O", 0.7542, 0.6436, 0.6723], ["O", 0.4817, 0.5663, 0.423], ["O", 0.3621, 0.7925, 0.6483], ["O", 0.7227, 0.3856, 0.8873], ["P", 0.0722, 0.89, 0.2708], ["O", 0.3775, 0.4184, 0.8787], ["O", 0.1299, 0.7503, 0.6223], ["P", 0.1231, 0.7159, 0.5038], ["O", 0.6168, 0.3912, 0.8175], ["P", 0.1391, 0.4865, 0.4154], ["O", 0.8676, 0.5423, 0.8252], ["P", 0.5474, 0.7323, 0.4087], ["O", 0.6061, 0.3362, 0.3518], ["Nb", 0.8999, 0.4117, 0.5508], ["Nb", 0.5086, 0.229, 0.4061], ["O", 0.7488, 0.5672, 0.3124], ["P", 0.3602, 0.5044, 0.8424], ["O", 0.6854, 0.7962, 0.425], ["O", 0.2282, 0.6448, 0.4086], ["P", 0.6686, 0.3725, 0.2203], ["P", 0.9867, 0.5399, 0.3488], ["O", 0.0501, 0.606, 0.7751], ["O", 0.6494, 0.2449, 0.1959], ["O", 0.8152, 0.4107, 0.5978], ["P", 0.3312, 0.7721, 0.4388], ["O", 0.3237, 0.1983, 0.207], ["O", 0.3217, 0.5995, 0.861], ["O", 0.3825, 0.1539, 0.4662], ["O", 0.3808, 0.8832, 0.57], ["O", 0.2569, 0.7262, 0.4896], ["O", 0.0322, 0.5662, 0.2159], ["O", 0.3717, 0.1184, 0.2805], ["O", 0.6542, 0.0557, 0.6668], ["O", 0.9966, 0.9093, 0.572], ["O", 0.4509, 0.0844, 0.8035], ["Nb", 0.3406, 0.0171, 0.749], ["O", 0.046, 0.607, 0.537], ["P", 0.737, 0.1471, 0.8741], ["O", 0.6965, 0.851, 0.8179], ["O", 0.976, 0.8717, 0.4843], ["O", 0.2842, 0.8126, 0.7685], ["P", 0.857, 0.1074, 0.5444], ["H", 0.3055, 0.8022, 0.2748], ["H", 0.899, 0.5201, 0.2111], ["H", 0.4561, 0.3203, 0.2096], ["H", 0.5564, 0.1556, 0.2008], ["H", 0.8577, 0.3405, 0.8978], ["H", 0.7211, 0.7236, 0.8893], ["H", 0.4475, 0.7542, 0.8703], ["H", 0.3913, 0.3363, 0.8755]]}, "structure_after_r2scan": {"lattice_angstrom": [[11.46, 0.0, 0.0], [-5.73, 9.924, 0.0], [0.0, 0.0, 29.104]], "sites_fractional": [["Mo", 0.1863, 0.7107, 0.0489], ["Se", 0.8523, 0.3774, 0.9924], ["Se", 0.8529, 0.3773, 0.106], ["Mo", 0.3481, 0.0416, 0.0488], ["Se", 0.0172, 0.708, 0.9917], ["Se", 0.0175, 0.7073, 0.1065], ["Mo", 0.1864, 0.2106, 0.0499], ["Se", 0.8528, 0.8775, 0.9921], ["Se", 0.8518, 0.8759, 0.1068], ["Mo", 0.3479, 0.5414, 0.0496], ["Se", 0.0178, 0.207, 0.9922], ["Se", 0.0175, 0.2081, 0.107], ["Mo", 0.5171, 0.8728, 0.0494], ["Se", 0.1836, 0.5417, 0.9917], ["Se", 0.1828, 0.5423, 0.1066], ["Mo", 0.5182, 0.3738, 0.0493], ["Se", 0.1828, 0.0425, 0.9919], ["Se", 0.1832, 0.0413, 0.1067], ["Mo", 0.6866, 0.7116, 0.0489], ["Se", 0.3514, 0.3755, 0.9927], ["Se", 0.3528, 0.3762, 0.1071], ["Mo", 0.8489, 0.042, 0.0497], ["Se", 0.516, 0.7066, 0.9921], ["Se", 0.5177, 0.7076, 0.1066], ["Mo", 0.6864, 0.2111, 0.0491], ["Se", 0.3523, 0.8764, 0.9916], ["Se", 0.351, 0.8757, 0.1064], ["Mo", 0.8484, 0.5429, 0.0491], ["Se", 0.5178, 0.2082, 0.9918], ["Se", 0.5163, 0.207, 0.1057], ["Mo", 0.0176, 0.8731, 0.0493], ["Se", 0.6828, 0.5426, 0.9915], ["Se", 0.684, 0.5436, 0.1063], ["Mo", 0.0183, 0.3732, 0.0491], ["Se", 0.6837, 0.0415, 0.9925], ["Se", 0.6825, 0.0423, 0.1068], ["O", 0.0383, 0.6977, 0.4611], ["O", 0.443, 0.1656, 0.715], ["O", 0.2685, 0.72, 0.2532], ["P", 0.913, 0.6286, 0.7818], ["P", 0.3566, 0.0718, 0.2232], ["O", 0.5987, 0.1166, 0.8983], ["O", 0.6551, 0.6243, 0.7604], ["O", 0.3387, 0.301, 0.6947], ["O", 0.5875, 0.0901, 0.5841], ["P", 0.6622, 0.8677, 0.8593], ["O", 0.2308, 0.4305, 0.3972], ["O", 0.1814, 0.6577, 0.7037], ["O", 0.5055, 0.2926, 0.6379], ["P", 0.9322, 0.7503, 0.4485], ["P", 0.3342, 0.1447, 0.5114], ["O", 0.7866, 0.426, 0.4997], ["P", 0.4786, 0.0118, 0.5458], ["O", 0.4899, 0.5839, 0.822], ["O", 0.2102, 0.9366, 0.2244], ["P", 0.3155, 0.0027, 0.3187], ["P", 0.6565, 0.031, 0.619], ["O", 0.84, 0.3989, 0.3279], ["O", 0.961, 0.7699, 0.7895], ["O", 0.0349, 0.4377, 0.3722], ["P", 0.112, 0.3037, 0.5811], ["O", 0.4536, 0.0359, 0.2028], ["O", 0.3188, 0.8887, 0.4244], ["O", 0.8457, 0.4679, 0.415], ["O", 0.0677, 0.5388, 0.2968], ["O", 0.3709, 0.2804, 0.5345], ["O", 0.3879, 0.0833, 0.5481], ["O", 0.7991, 0.9722, 0.5197], ["P", 0.4723, 0.2889, 0.686], ["O", 0.8189, 0.5593, 0.7384], ["O", 0.3257, 0.5174, 0.6734], ["P", 0.3539, 0.4222, 0.4177], ["O", 0.7088, 0.1875, 0.825], ["O", 0.5855, 0.4076, 0.7176], ["O", 0.6689, 0.3317, 0.2683], ["P", 0.1157, 0.6401, 0.257], ["O", 0.4734, 0.7152, 0.3607], ["O", 0.8321, 0.2117, 0.527], ["O", 0.2448, 0.3962, 0.8193], ["O", 0.5755, 0.8729, 0.6058], ["P", 0.6931, 0.5631, 0.7168], ["O", 0.5744, 0.396, 0.201], ["P", 0.0637, 0.9151, 0.5317], ["O", 0.976, 0.8997, 0.2461], ["O", 0.4802, 0.5349, 0.5246], ["O", 0.0378, 0.3828, 0.5821], ["P", 0.3159, 0.421, 0.7072], ["O", 0.5955, 0.1483, 0.4121], ["P", 0.3569, 0.409, 0.5191], ["O", 0.3032, 0.3643, 0.4677], ["O", 0.4095, 0.2161, 0.8873], ["O", 0.0535, 0.7335, 0.2679], ["O", 0.223, 0.3814, 0.5413], ["P", 0.5194, 0.6263, 0.7691], ["O", 0.5247, 0.0057, 0.5002], ["P", 0.7594, 0.4679, 0.4524], ["O", 0.4994, 0.7328, 0.7515], ["O", 0.7987, 0.0791, 0.5982], ["O", 0.0779, 0.44, 0.4603], ["O", 0.6826, 0.7915, 0.9003], ["O", 0.1668, 0.2774, 0.6221], ["O", 0.176, 0.0601, 0.5123], ["O", 0.3639, 0.647, 0.5828], ["O", 0.0061, 0.3379, 0.7949], ["O", 0.2569, 0.9003, 0.6926], ["O", 0.8586, 0.2544, 0.8975], ["O", 0.7528, 0.0234, 0.8759], ["O", 0.4468, 0.7579, 0.4448], ["O", 0.16, 0.9573, 0.307], ["Nb", 0.5314, 0.2062, 0.8528], ["O", 0.2222, 0.5645, 0.7747], ["P", 0.7132, 0.4171, 0.3153], ["O", 0.6079, 0.3904, 0.4428], ["O", 0.7948, 0.6244, 0.462], ["O", 0.1533, 0.8427, 0.5279], ["O", 0.8213, 0.4954, 0.2046], ["O", 0.1768, 0.3479, 0.7363], ["P", 0.7147, 0.4832, 0.8542], ["O", 0.3763, 0.3274, 0.3907], ["P", 0.1784, 0.6654, 0.7567], ["O", 0.1957, 0.0374, 0.7637], ["O", 0.719, 0.6051, 0.8718], ["O", 0.3514, 0.0881, 0.3611], ["O", 0.0116, 0.1664, 0.5539], ["O", 0.5189, 0.8508, 0.8653], ["P", 0.4167, 0.7802, 0.6015], ["P", 0.1462, 0.4013, 0.7823], ["O", 0.4172, 0.4806, 0.7491], ["O", 0.3369, 0.8861, 0.3173], ["P", 0.225, 0.7759, 0.6647], ["O", 0.9567, 0.8091, 0.4035], ["O", 0.7131, 0.6335, 0.674], ["O", 0.4739, 0.5636, 0.4244], ["O", 0.3704, 0.7978, 0.6509], ["O", 0.7144, 0.3834, 0.8889], ["P", 0.0887, 0.8855, 0.2604], ["O", 0.3871, 0.4203, 0.887], ["O", 0.1296, 0.7304, 0.6271], ["P", 0.117, 0.7046, 0.5054], ["O", 0.5944, 0.3858, 0.8223], ["P", 0.1316, 0.4818, 0.414], ["O", 0.8459, 0.5257, 0.8221], ["P", 0.5333, 0.7222, 0.406], ["O", 0.5992, 0.3244, 0.3475], ["Nb", 0.8921, 0.3967, 0.5479], ["Nb", 0.5025, 0.2218, 0.4027], ["O", 0.7501, 0.5577, 0.3104], ["P", 0.3589, 0.5038, 0.8532], ["O", 0.6756, 0.7961, 0.4186], ["O", 0.2184, 0.6409, 0.407], ["P", 0.6912, 0.3732, 0.2158], ["P", 0.9771, 0.5291, 0.3464], ["O", 0.0269, 0.5912, 0.7701], ["O", 0.6805, 0.2459, 0.1928], ["O", 0.7992, 0.3846, 0.5941], ["P", 0.3187, 0.7673, 0.4379], ["O", 0.3446, 0.184, 0.2023], ["O", 0.3232, 0.5988, 0.8741], ["O", 0.3828, 0.1529, 0.464], ["O", 0.3795, 0.8742, 0.5703], ["O", 0.2505, 0.7155, 0.4893], ["O", 0.0588, 0.5703, 0.2113], ["O", 0.3885, 0.1048, 0.2771], ["O", 0.6515, 0.0644, 0.6664], ["O", 0.0111, 0.9159, 0.5763], ["O", 0.4307, 0.0793, 0.8074], ["Nb", 0.3221, 0.0079, 0.7524], ["O", 0.0418, 0.5943, 0.5383], ["P", 0.7292, 0.1457, 0.8716], ["O", 0.7049, 0.8452, 0.8147], ["O", 0.9613, 0.8518, 0.4907], ["O", 0.259, 0.8032, 0.7761], ["P", 0.8539, 0.0971, 0.545], ["H", 0.312, 0.7894, 0.2797], ["H", 0.9514, 0.531, 0.2084], ["H", 0.4787, 0.3146, 0.2026], ["H", 0.5914, 0.1571, 0.1982], ["H", 0.8547, 0.3379, 0.8963], ["H", 0.7029, 0.7203, 0.8887], ["H", 0.4431, 0.7562, 0.868], ["H", 0.3903, 0.3297, 0.8839]]}, "definitions": "The barrier for holes is the channel's valence edge less the insulator's, and that for electrons is the insulator's conduction edge less the channel's. By our own rule, the glass's valence edge passes over one filled level for every 20 anions, which in oxides usually puts it 0.2 to 0.7 eV under the highest, and with nitrogen can put it further. Its conduction edge passes over up to as many empty levels that are spread over fewer than ten atoms.", "notes_on_the_results": {"why_null": "Most of this design's stacks have no gap, so charge can cross their interfaces and pin the line-up. The mean barriers are left null, as are those of each stack with no gap."}, "run_times": ["r²SCAN and HSE06 on the channel in our DFT code, 2 runs (3 to 12 atoms): 10 to 58 s each on 16 vCPUs (AMD EPYC).", "melt, quench and vibrations of the glass with PET-MAD, 6 runs (105 atoms): 2,076 to 3,043 s each on 4 vCPUs (AMD EPYC).", "r²SCAN relaxation of the glass in our DFT code, 6 runs (105 atoms): 503 to 1,063 s each on 16 vCPUs (AMD EPYC, Intel Xeon).", "levels of the glass in our DFT code, once with HSE06 and twice with dielectric-dependent PBE0, 6 runs (105 atoms): 266 to 417 s each on 16 vCPUs (AMD EPYC, Intel Xeon).", "melt and quench of the film with PET-MAD, 16 runs (145 atoms): 1,840 to 4,997 s each on 4 vCPUs (AMD EPYC).", "relaxation of the sheet on the film with PET-MAD and D3, 16 runs (181 atoms): 551 to 871 s each on 4 vCPUs (AMD EPYC).", "r²SCAN+rVV10 relaxation of the stack in our DFT code, 16 runs (181 atoms): 89 to 230 s each on 16 vCPUs (AMD EPYC, Intel Xeon)."]}